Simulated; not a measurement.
{"formula": "K2AgAuTe2", "space_group": "P-6m2", "property": "phonon spectrum", "method": {"name": "harmonic phonons by finite displacements in r²SCAN+rVV10", "program": "The DFT code for the forces and phonopy 4.13 for the interpolation, with our own scripts for the force constants and sums", "known_error": "In our tests on crystals that r²SCAN makes metals without moments, the entropy at 298 K was typically 2% from the measured one and at worst 13% too low (13 crystals), the highest optical frequency at Γ, without any longitudinal shift, typically 4% and at worst 14% (14), and the zone's boundary wasn't tested."}, "notes": ["The force constants are from frozen waves at 4 distinct wavevectors, on a superlattice that is at least 9 Å across.", "The electrons are smeared by 0.15 eV, which weakens any anomaly that comes from the Fermi surface.", "On a superlattice under 10 Å across the displacements may be off by 5% or more, since it has few of the long waves on which they rest.", "The sums over the modes are given whether or not the crystal survives to each temperature, and leave out anharmonicity, thermal expansion and the electrons' part.", "The k-points can move a metal's low modes far: in our tests a denser mesh raised one by half in one metal, and made a large imaginary one real in another.", "An instability that the Fermi surface causes between the calculated wavevectors could be missed, as could a weak one to a uniform strain.", "The Debye temperature is that of a Debye spectrum with the same mean frequency, and can lie far from the usual one, which rests on the sound waves.", "The dispersion's lines are in the reciprocal axes of the conventional cell, and run from Γ up to the wave that doubles the primitive cell. A point with * is interpolated, which is least sure for the lowest branches, and can make a real mode imaginary. On a superlattice under 10 Å across, a low mode with * can be off by half or more, as one was in our test of HfVGe.", "The values leave out spin–orbit coupling.", "The remaining notes are on the crystal's structure and ground state.", "r²SCAN+rVV10 puts Cu's and Ag's filled d levels too high, so such a compound's gap is typically 0.6 to 1.1 eV too narrow, and can close."], "caution": "Some of these results are doubtful; see the notes after them.", "values": {"has_imaginary_modes": false, "highest_frequency_cm-1": 171, "optical_frequencies_at_gamma_cm-1": [37, 37, 43, 53, 67, 96, 96, 96, 96, 115, 115, 127, 147, 151, 151], "frequencies_at_zone_boundary_cm-1": {"A": [23, 23, 27, 27, 31, 36, 60, 60, 93, 93, 100, 100, 114, 114, 137, 149, 151, 151], "M": [32, 35, 43, 50, 55, 60, 76, 95, 100, 103, 112, 116, 120, 125, 146, 148, 156, 163], "L": [35, 43, 43, 44, 56, 58, 76, 97, 98, 102, 113, 116, 120, 123, 146, 152, 153, 163]}, "dispersion_cm-1": {"(ζ, 0, 0)": {"ζ = 0": [0, 0, 0, 37, 37, 43, 53, 67, 96, 96, 96, 96, 115, 115, 127, 147, 151, 151], "ζ = 1/8*": [17, 17, 37, 37, 43, 48, 54, 65, 95, 97, 97, 100, 119, 120, 126, 145, 152, 153], "ζ = 1/4*": [29, 32, 39, 40, 54, 59, 62, 76, 95, 98, 103, 108, 124, 125, 131, 142, 154, 157], "ζ = 3/8*": [34, 35, 42, 45, 55, 61, 71, 95, 95, 100, 114, 115, 121, 121, 142, 147, 155, 161], "ζ = 1/2": [32, 35, 43, 50, 55, 60, 76, 95, 100, 103, 112, 116, 120, 125, 146, 148, 156, 163]}, "(ζ, ζ, 0)": {"ζ = 0": [0, 0, 0, 37, 37, 43, 53, 67, 96, 96, 96, 96, 115, 115, 127, 147, 151, 151], "ζ = 1/6*": [35, 36, 40, 43, 53, 62, 62, 82, 95, 100, 106, 110, 122, 126, 133, 145, 151, 161], "ζ = 1/4*": [38, 44, 47, 51, 53, 61, 73, 97, 101, 105, 114, 116, 119, 119, 141, 146, 154, 168], "ζ = 1/3*": [42, 43, 49, 52, 57, 61, 77, 99, 110, 111, 112, 113, 117, 120, 140, 145, 157, 171], "ζ = 1/2": [32, 35, 43, 50, 55, 60, 76, 95, 100, 103, 112, 116, 120, 125, 146, 148, 156, 163]}, "(0, 0, ζ)": {"ζ = 0": [0, 0, 0, 37, 37, 43, 53, 67, 96, 96, 96, 96, 115, 115, 127, 147, 151, 151], "ζ = 1/8*": [7, 7, 10, 36, 36, 43, 54, 67, 95, 95, 98, 98, 115, 115, 129, 148, 151, 151], "ζ = 1/4*": [13, 13, 19, 34, 34, 41, 55, 65, 94, 94, 99, 99, 114, 114, 132, 148, 151, 151], "ζ = 3/8*": [19, 19, 27, 30, 30, 38, 57, 62, 93, 93, 100, 100, 114, 114, 136, 149, 151, 151], "ζ = 1/2": [23, 23, 27, 27, 31, 36, 60, 60, 93, 93, 100, 100, 114, 114, 137, 149, 151, 151]}}, "density_of_states": {"bin_width_cm-1": 10, "percent_of_modes": [0, 0, 2, 10, 10, 10, 4, 3, 1, 11, 7, 11, 8, 3, 8, 7, 4, 0]}, "mean_frequency_cm-1": 94, "mean_frequency_by_element_cm-1": {"K": 110, "Ag": 86, "Au": 60, "Te": 98}, "debye_temperature_of_the_mean_frequency_K": 180, "widest_gap_cm-1": 0, "zero_point_energy_meV_per_atom": 17.4, "vibrational_free_energy_meV_per_atom": {"50 K": 16, "100 K": 7, "200 K": -26, "298 K": -70, "600 K": -250, "1000 K": -549}, "vibrational_entropy_J_per_K_mol_atoms": {"50 K": 10.1, "100 K": 22.6, "200 K": 38.4, "298 K": 48.0, "600 K": 65.3, "1000 K": 78.0}, "isochoric_heat_capacity_J_per_K_mol_atoms": {"50 K": 14.3, "100 K": 21.1, "200 K": 23.9, "298 K": 24.4, "600 K": 24.8, "1000 K": 24.9}, "isochoric_specific_heat_at_298_K_J_per_g_K": 0.23, "mean_on_site_force_constant_N_per_m": {"K": 29, "Ag": 60, "Au": 53, "Te": 90}, "rms_displacement_along_one_axis_at_298_K_Å": {"K": 0.145, "Ag": 0.144, "Au": 0.135, "Te": 0.128}, "rms_displacement_along_one_axis_at_0_K_Å": {"K": 0.065, "Ag": 0.049, "Au": 0.042, "Te": 0.043}, "rms_displacement_by_axis_at_298_K_Å": {"K": {"c": 0.134, "perpendicular to c": 0.15}, "Ag": {"c": 0.175, "perpendicular to c": 0.125}, "Au": {"c": 0.146, "perpendicular to c": 0.13}, "Te": {"c": 0.162, "perpendicular to c": 0.107}}}, "structure": {"cell": {"a": 4.73, "c": 9.45}, "sites": [["K", "2g", 0, 0, 0.2504], ["Ag", "1c", "1/3", "2/3", 0], ["Au", "1f", "2/3", "1/3", 0.5], ["Te", "1d", "1/3", "2/3", 0.5], ["Te", "1e", "2/3", "1/3", 0]], "relaxed_in": "r²SCAN+rVV10", "starting_structure": "a calculated one from the Open Quantum Materials Database"}, "ground_state": {"method": "r²SCAN+rVV10", "program": "dft", "energy_above_hull_meV_per_atom": 2, "magnetic_order": "none"}, "notes_on_the_results": {"notes": ["The zone's boundary is listed only where a wave doubles the cell. The softest mode there has 61% of its kinetic energy on Au and 33% on Te, and moves the atoms mostly perpendicular to c.", "The spectrum has no gap wider than 6 cm⁻¹.", "It's calculated as a metal, without LO–TO splitting, so if the real crystal has a gap, the top of each band of modes may be too low."]}, "run_times": {"this_property": ["r²SCAN+rVV10 single point (6 atoms, 648 k-points): 42 s on 4 vCPUs (Intel Xeon).", "r²SCAN+rVV10 single point, 26 runs: from 30 s (6 atoms, 648 k-points) to 2.0 min (12 atoms, 324 k-points) on 16 vCPUs (Intel Xeon), summing to 29 min.", "phonopy, phonon spectrum and thermal properties from given force constants (6 atoms): 1 s on 4 vCPUs (AMD EPYC).", "phonopy, phonon density of states from given force constants (6 atoms): 2 s on 4 vCPUs (AMD EPYC).", "phonopy, phonon dispersion from given force constants (6 atoms): 1 s on 4 vCPUs (AMD EPYC).", "Together these used 7.8 vCPU-hours."]}}